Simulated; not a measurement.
{"series": "Fe adatoms on faces of W", "what_changes": "the face", "about": "These values are gathered from the members' own records, and the series may have further members that aren't given here. A pair of members is compared in the methods that have both. The methods disagree on it if two put it in opposite orders, each by more than any stated margin, and it's otherwise too close to tell if one is within that margin. Signs are counted likewise. A percentage is null where the mean size is within the margin. Agreement between methods doesn't show that they're right.", "quantities": [{"quantity": "barrier for hopping, in the easiest direction, in eV", "methods_and_checks": ["Plane-wave PAW in the DFT code. Sites and paths were searched on a learned potential that was corrected to each member's first method, and were converged in every semilocal one, while any hybrid's values are single points. A barrier for hopping is the highest saddle on the lowest route that was found from the adatom's lowest site to a copy of it, less that site's energy. On flat faces, mostly of metals, r²SCAN+rVV10's barriers have a median error of 26% against 87 measurements, which misses our mark of 20%."], "members": [{"member": "W(100)", "note": "Its own record lists a doubt.", "r²SCAN+rVV10": 1.187, "PBEsol": 1.28, "RPBE": 1.082}, {"member": "W(110)", "r²SCAN+rVV10": 0.504, "PBEsol": 0.589, "RPBE": 0.503}, {"member": "W(211)", "note": "Its own record lists a doubt.", "PBEsol": 0.569, "r²SCAN+rVV10": 0.577, "RPBE": 0.511}], "agreement": {"margin": 0.02, "all methods": {"on_each_member's_sign": {"agree": 3, "disagree": 0}, "on_each_pair's_order": {"agree": 2, "disagree": 0, "too_close_to_tell": 1}}, "PBEsol against r²SCAN+rVV10": {"on_each_member's_sign": {"agree": 3, "disagree": 0}, "on_each_pair's_order": {"agree": 2, "disagree": 0, "too_close_to_tell": 1}, "mean_difference": 0.0567, "mean_absolute_difference_as_percent_of_the_mean_size": 8.2, "mean_absolute_difference_in_changes_between_members_as_percent_of_their_mean_size": 14.8}, "RPBE against r²SCAN+rVV10": {"on_each_member's_sign": {"agree": 3, "disagree": 0}, "on_each_pair's_order": {"agree": 2, "disagree": 0, "too_close_to_tell": 1}, "mean_difference": -0.0573, "mean_absolute_difference_as_percent_of_the_mean_size": 7.6, "mean_absolute_difference_in_changes_between_members_as_percent_of_their_mean_size": 15.2}}}, {"quantity": "barrier for hopping, in any other direction, in eV", "methods_and_checks": ["Plane-wave PAW in the DFT code. Sites and paths were searched on a learned potential that was corrected to each member's first method, and were converged in every semilocal one, while any hybrid's values are single points. A barrier for hopping is the highest saddle on the lowest route that was found from the adatom's lowest site to a copy of it, less that site's energy. On flat faces, mostly of metals, r²SCAN+rVV10's barriers have a median error of 26% against 87 measurements, which misses our mark of 20%."], "members": [{"member": "W(100)", "note": "Its own record lists a doubt.", "r²SCAN+rVV10": 1.236, "PBEsol": 1.429, "RPBE": 1.082}, {"member": "W(211)", "note": "Its own record lists a doubt.", "PBEsol": 1.701, "r²SCAN+rVV10": 1.627, "RPBE": 1.415}], "agreement": {"margin": 0.02, "all methods": {"on_each_member's_sign": {"agree": 2, "disagree": 0}, "on_each_pair's_order": {"agree": 1, "disagree": 0}}, "PBEsol against r²SCAN+rVV10": {"on_each_member's_sign": {"agree": 2, "disagree": 0}, "on_each_pair's_order": {"agree": 1, "disagree": 0}, "mean_difference": 0.134, "mean_absolute_difference_as_percent_of_the_mean_size": 9.3, "mean_absolute_difference_in_changes_between_members_as_percent_of_their_mean_size": 30.4}, "RPBE against r²SCAN+rVV10": {"on_each_member's_sign": {"agree": 2, "disagree": 0}, "on_each_pair's_order": {"agree": 1, "disagree": 0}, "mean_difference": -0.183, "mean_absolute_difference_as_percent_of_the_mean_size": 12.8, "mean_absolute_difference_in_changes_between_members_as_percent_of_their_mean_size": 14.8}}}, {"quantity": "barrier for exchange with a surface atom, in eV", "methods_and_checks": ["Plane-wave PAW in the DFT code. Sites and paths were searched on a learned potential that was corrected to each member's first method, and were converged in every semilocal one, while any hybrid's values are single points. In an exchange the adatom takes a surface atom's place, and that atom becomes the adatom. On flat faces, mostly of metals, r²SCAN+rVV10's barriers have a median error of 26% against 87 measurements, which misses our mark of 20%."], "members": [{"member": "W(100)", "note": "Its own record lists a doubt.", "RPBE": 1.682}, {"member": "W(211)", "note": "Its own record lists a doubt.", "PBEsol": 1.877, "r²SCAN+rVV10": 2.173, "RPBE": 1.856}]}, {"quantity": "adsorption energy, in eV", "methods_and_checks": ["Plane-wave PAW in the DFT code. Sites and paths were searched on a learned potential that was corrected to each member's first method, and were converged in every semilocal one, while any hybrid's values are single points. An adsorption energy is from the clean slab and the free atom, and is negative where the atom binds. Against 26 measured adsorption energies of metal atoms, nearly all on metals, r²SCAN+rVV10's median error is 26% (0.53 eV; always guessing the measured median gives 15%), and it binds too strongly in 21. That misses our mark of 10%."], "members": [{"member": "W(100)", "note": "Its own record lists a doubt.", "r²SCAN+rVV10": -4.926, "PBEsol": -5.651, "RPBE": -4.353}, {"member": "W(110)", "r²SCAN+rVV10": -4.561, "PBEsol": -5.215, "RPBE": -4.092}, {"member": "W(211)", "note": "Its own record lists a doubt.", "PBEsol": -5.516, "r²SCAN+rVV10": -4.909, "RPBE": -4.318}], "agreement": {"margin": 0.02, "all methods": {"on_each_member's_sign": {"agree": 3, "disagree": 0}, "on_each_pair's_order": {"agree": 2, "disagree": 0, "too_close_to_tell": 1}}, "PBEsol against r²SCAN+rVV10": {"on_each_member's_sign": {"agree": 3, "disagree": 0}, "on_each_pair's_order": {"agree": 2, "disagree": 0, "too_close_to_tell": 1}, "mean_difference": -0.662, "mean_absolute_difference_as_percent_of_the_mean_size": 13.8, "mean_absolute_difference_in_changes_between_members_as_percent_of_their_mean_size": 32.3}, "RPBE against r²SCAN+rVV10": {"on_each_member's_sign": {"agree": 3, "disagree": 0}, "on_each_pair's_order": {"agree": 2, "disagree": 0, "too_close_to_tell": 1}, "mean_difference": 0.544, "mean_absolute_difference_as_percent_of_the_mean_size": 11.3, "mean_absolute_difference_in_changes_between_members_as_percent_of_their_mean_size": 33.4}}}]}